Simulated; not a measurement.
{"formula": "Ba2PdH4", "space_group": "Pnma", "property": "orbital make-up of the electronic states", "method": {"name": "r²SCAN, with Löwdin's projections of the states", "program": "our DFT code", "known_error": "In our tests on 61 crystals, our DFT code and VASP agreed within 0.05 eV on a centre and 1 point on a share nine times in ten, but another choice of orbitals often changes a share by 10 to 60% of itself, and typically moves a centre by 0.1 eV, or by 0.3 for an early metal's d and 0.7 for a metal's p."}, "notes": ["Our DFT code projects the states on free atoms' orbitals, made orthogonal by Löwdin's method, and our own script averages over energy, so counts and shares are approximate.", "A shell's centre is the mean energy of the middle 80% of its filled states, over all its element's atoms, and its marks are the means around their 10% and 90% points. Its count includes its share of the bonds, so a formally empty shell has one too.", "Energies are from the valence-band top, and states are counted down to −12 eV, or −17 for Ba 5p. A shell may have gaps between its marks, so its centre is a mean and needn't be a level. Weight in a distant band can pull a mark far out, and the centre too.", "The shares of the highest filled and the lowest empty state are means over any states that are degenerate with them. Those within 0.3 eV can differ, since a flatter band nearby can outweigh that state.", "The rest of the states lies in shells that aren't named, such as most elements' outer s, or in no orbital, as between the atoms. Most metals' empty p shells aren't projected on, so their neighbours' counts and shares take in part of that weight.", "The empty d shell of Ba is projected on for the shares, and not for the counts.", "The d shell of Ba is wide enough to take in part of the neighbours' states, so its weight in the filled states can be too high.", "These states are calculated without spin–orbit coupling, which would split Ba 5p.", "The remaining notes are on the crystal's structure and ground state.", "The gap in r²SCAN is typically 20 to 30% too narrow, by our tests."], "structure": {"cell": {"a": 8.052, "b": 5.775, "c": 10.183}, "sites": [["Ba", "4c", 0.0131, 0.25, 0.1668], ["Ba", "4c", 0.3539, 0.25, 0.9034], ["Pd", "4c", 0.259, 0.25, 0.5804], ["H", "4c", 0.1715, 0.25, 0.4196], ["H", "4c", 0.4764, 0.25, 0.6112], ["H", "8d", 0.1787, 0.5048, 0.6561]], "relaxed_in": "r²SCAN", "starting_structure": "a calculated one from the Materials Project"}, "values": {"filled_shells": {"Ba 5p": {"electrons_per_atom": 6.0, "centre_eV": -13.28, "lower_mark_eV": -13.7, "upper_mark_eV": -12.9}, "Pd 4d": {"electrons_per_atom": 9.5, "centre_eV": -2.24, "lower_mark_eV": -4.3, "upper_mark_eV": -0.6}, "H 1s": {"electrons_per_atom": 1.5, "centre_eV": -3.4, "lower_mark_eV": -4.8, "upper_mark_eV": -0.4}}, "shares_within_0.3_eV_of_the_valence_band_top_percent": {"Pd 4d": 41, "H 1s": 29, "Ba 5d": 23, "the rest": 7}, "shares_within_0.3_eV_of_the_conduction_band_bottom_percent": {"Ba 5d": 77, "Pd 4d": 6, "H 1s": 4, "the rest": 14}, "shares_of_the_highest_filled_state_percent": {"Pd 4d": 41, "H 1s": 33, "Ba 5d": 16, "the rest": 10}, "shares_of_the_lowest_empty_state_percent": {"Ba 5d": 77, "Pd 4d": 8, "H 1s": 1, "the rest": 14}}, "ground_state": {"method": "r²SCAN", "program": "our DFT code", "energy_above_hull_meV_per_atom": 0, "magnetic_order": "none"}, "notes_on_the_results": {"notes": ["The highest energy at which Ba 5p holds most of the states is −12.89 eV, and the next band begins 7.00 eV above that."]}, "run_times": {"this_property": ["Our DFT code, r²SCAN single point with density of states, 2 runs (28 atoms, 45 k-points, 420-point k-mesh for the density of states): 42 to 46 s each on 16 vCPUs (AMD EPYC).", "Of these, the runs added for the analysis of the shells (methods run: r²SCAN) used 11 vCPU-minutes.", "Of these, the runs added for the analysis of the band edges (methods run: r²SCAN) used 12 vCPU-minutes.", "A calculation may also rest on runs that weren't added for it."]}}